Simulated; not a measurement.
{"formula": "BaBrCl", "space_group": "Pnma", "property": "Bader charges", "method": {"name": "r²SCAN+rVV10, with Bader's analysis of the density", "program": "our DFT code", "known_error": "In our tests on over 100 crystals, our DFT code's and VASP's mean charges of an element differed by 0.01 e in the median, and by about 0.3 e at most, in perchlorates, where our DFT code's match a calculation with all the electrons."}, "notes": ["A Bader charge is not an oxidation state: in a salt it's usually smaller, and in an alloy it also counts how the atoms share the space.", "Our own script averages the atoms' charges, and gives any maximum of the density on a bond between two like atoms of a non-metal or metalloid to those atoms.", "The remaining notes are on the crystal's structure and ground state.", "The gap of a halide in r²SCAN+rVV10 is typically 25 to 35% too narrow, by our tests."], "caution": "The crystal's structure or ground state is in some doubt; see the notes after the results.", "values": {"mean_charges_e": {"Ba": 1.59, "Br": -0.77, "Cl": -0.82}, "mean_basin_volumes_Å3": {"Ba": 27.1, "Br": 36.0, "Cl": 33.9}}, "structure": {"cell": {"a": 7.928, "b": 4.918, "c": 9.944}, "sites": [["Ba", "4c", 0.23, 0.25, 0.1059], ["Br", "4c", 0.1432, 0.25, 0.4202], ["Cl", "4c", 0.5156, 0.25, 0.661]], "relaxed_in": "r²SCAN+rVV10", "starting_structure": "a calculated one from the Materials Project"}, "ground_state": {"method": "r²SCAN+rVV10", "program": "our DFT code", "energy_above_hull_meV_per_atom": 82, "magnetic_order": "none"}, "notes_on_the_results": {"notes": ["The remaining notes are on the crystal's structure and ground state.", "The crystal lies 82 meV per atom above another structure of this formula, one from the Materials Project in space group Pnma too but with its atoms arranged differently."]}, "run_times": {"this_property": ["Our DFT code, r²SCAN+rVV10 single point with Bader charges (12 atoms, 108 k-points): 30 s on 4 vCPUs (AMD EPYC)."]}}